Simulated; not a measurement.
{"formula": "Ca6Ir2Ag", "space_group": "Immm", "property": "pair of antisites", "of": {"defect": "Ag and Ir on each other's sites", "charge": 0}, "method": {"name": "r²SCAN supercell, relaxed in a fixed cell", "program": "dft", "known_error": "It wasn't checked against measurement; in our tests larger cells changed it by up to 0.52 eV, and may change it by more where the two atoms aren't neighbours or leave their sites."}, "notes": ["Two nearby atoms of unlike elements, from among Ag, Ca and Ir, were exchanged in a supercell of 54 atoms that repeats every 9.6 Å, and all atoms were relaxed in the fixed cell.", "An element's sites are numbered in the order in which the structure lists them.", "The values leave out spin–orbit coupling."], "structure": {"cell": {"a": 9.592, "b": 9.629, "c": 10.792}, "sites": [["Ca", "8l", 0, 0.1724, 0.1585], ["Ca", "8m", 0.297, 0, 0.2466], ["Ca", "8n", 0.3217, 0.2841, 0], ["Ir", "4e", 0.1981, 0, 0], ["Ir", "4i", 0, 0, 0.3803], ["Ag", "2b", 0, 0.5, 0.5], ["Ag", "2d", 0.5, 0, 0.5]], "relaxed_in": "r²SCAN", "starting_structure": "a calculated one from the Alexandria database"}, "values": {"energy_to_exchange_two_nearby_atoms_eV": 0.41}, "ground_state": {"method": "r²SCAN", "program": "dft", "energy_above_hull_meV_per_atom": 24, "magnetic_order": "none"}, "notes_on_the_results": {"notes": ["The cheapest pair that stays exchanged is Ag1–Ir2 (4.98 Å), whose exchange takes 0.41 eV.", "The mean distance to the atoms that were nearest to each site goes from 3.12 to 3.02 Å with Ir on Ag1's site (4 Ca and 2 Ir) and from 2.58 to 2.70 Å with Ag on Ir2's site (1 Ir).", "A learned potential (PET-OMat) gave DFT its first guesses, and found no other low minimum by pushing the atoms around this pair, leaving aside any in which it goes back. Also relaxed: Ag2–Ir2 (4.97 Å), 0.28 eV higher; Ag1–Ir1 (2.90 Å), 0.34 eV higher; Ag2–Ir1 (5.18 Å), 0.55 eV higher; Ag1–Ca2 (3.30 Å), 0.70 eV higher; Ag1–Ca1 (5.36 Å), 1.00 eV higher; Ag1–Ca3 (3.23 Å), 1.00 eV higher; Ca2–Ir1 (5.54 Å), 2.25 eV higher; Ca3–Ir1 (5.79 Å), 2.92 eV higher. Part of that comparison is only on the relaxation's coarser k-points. Ca3–Ir2 (2.99 Å), Ca1–Ir1 (3.05 Å), Ca3–Ir1 (2.98 Å) and Ca2–Ir1 (2.83 Å) don't count, since on relaxing one of the two atoms goes back to its own site. Further pairs were relaxed only with that potential, which puts Ag1–Ca1 (4.85 Å), Ag2–Ca2 (3.36 Å), Ag2–Ca1 (3.59 Å) and 7 more higher, though it can misrank them, but can't rule out Ca3–Ir2 (5.82 Å) and Ca1–Ir1 (5.65 Å)."]}, "run_times": {"this_property": ["The learned potential PET-OMat, relaxations of a supercell with an antisite pair, 2 runs (54 atoms): 65 s (17 defect positions) and 73 s (8 defect positions) on 16 vCPUs (AMD EPYC).", "r²SCAN relaxation in a fixed cell, 19 runs (54 atoms, 9 k-points): from 25 s (4 steps) to 5.3 min (spin-polarised, 5 steps) on 16 vCPUs, summing to 31 min.", "r²SCAN single point, 32 runs: from 79 s to 8.1 min (both of those: 54 atoms, 9 k-points, spin-polarised) on 16 vCPUs, summing to 1.8 h.", "r²SCAN single point (18 atoms, 3×3×3 k-mesh): 21 s on 4 vCPUs (Intel Xeon).", "Together these used 37 vCPU-hours.", "Its runs, timed or not, include those on the perfect crystal."]}}